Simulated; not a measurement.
{"title": "A matched pair for the selective deposition of Ru: Ru(acac)₃, with no inhibitor, on Ru(0001) and on hydroxylated Si₃N₄", "precursor": "Ru(acac)₃ [tris(acetylacetonato)ruthenium]", "co-reactant": "H₂ [hydrogen]", "series": ["Selective deposition: each precursor, with no inhibitor, on two surfaces. The first is bare Ru(0001), and the second is β-Si₃N₄(0001) with 6.0 OH and 6.0 NH per nm²", "Selective deposition: Ru(acac)₃ [tris(acetylacetonato)ruthenium], with no inhibitor, on two surfaces. The first is bare Ru(0001), and the second is each member in turn"], "method": "Plane-wave PAW DFT, on periodic slabs. Learned potentials quenched any glass and proposed the poses and paths, and r²SCAN+rVV10 refined the lowest, so it gives the structures, bond lengths and charges. The other functionals' energies are single points on those structures, with hybrids only where the slab has a gap. A lower pose or path may exist, and only a few sorts of first reaction were searched.", "known_errors": "Such calculations failed our test of whether they predict a measured selectivity. A kinetic rule, which we fixed beforehand, turned their energies into a call of growth on one surface, on the other, or with no selectivity. It was right for 22 of 50 published cases (44%), where always saying “no selectivity” is right for 25. Of the 25 selective cases it got 6 and had 3 backwards, and it called 9 of the other 25 selective. Where all the functionals agreed it was right for 19 of 38. On 24 further cases it got 11, as does that same guess. This tests the slabs, the energies and that rule together, and says nothing of any one energy's accuracy. The simpler comparisons of rates that are given here weren't tested themselves, and neither they nor the methods' agreement should be read as a forecast of whether or where a film grows. Each surface is one small, ideal patch, which is taken to stay as it is. A rate is that of the most reactive site that was found, however scarce, so a face with few such sites can seem as reactive as one with many. Steps, grain boundaries, dirt, later reactions, the precursor's decomposition in the gas and the growth of nuclei are left out, so a ratio of first steps' rates isn't a film's selectivity. This method's transition states missed our check against measurements: r²SCAN+rVV10 put 18 of 19, mostly of small molecules on silicon and metals, lower against the gas than experiments do, and was off by 0.38 eV on average (76% of their mean size, or 3.7 decades in a rate at 250 °C), and rev-vdW-DF2 by 0.30 eV (59%). A second check judged r²SCAN+rVV10's mean errors by pass marks that we fixed beforehand. Its measurements are mostly of small molecules, and its desorptions mostly of weakly bound ones, near 200 K. The 55 free-energy barriers to desorption from metals were 22% off, mostly too high, which passes, but is no better than guessing one value for all (rev-vdW-DF2 was 30% off, mostly too low, and misses). Without Au and Ag r²SCAN+rVV10's error is 32%, which would miss. The 31 on bare oxides and graphite were 18% off, which passes (rev-vdW-DF2 was 29% off, and misses). The 20 prefactors of desorption were 1.5 decades off, mostly too high, which only just passes, but is no better than guessing one value for all. The 16 free-energy barriers to a first reaction on metals were 26% off, mostly too low, which misses (rev-vdW-DF2 was 26% off, mostly too low, and misses). The 14 free-energy barriers to a layer's decomposition on metals were 51% off, mostly too high, which misses, and is no better than guessing one value for all (rev-vdW-DF2 was 50% off, and misses). The worst was four times too high, in a perfect layer that left its fragments no free site, and 3 more layers gave no value. The 10 chances that a precursor reacts at a collision were 4.2 decades off, too high in 8, which misses, and is no better than guessing one value for all (rev-vdW-DF2 was 4.0 decades off, too high in 8, and misses). About half of those references are our estimates from the dose that saturates a face, whereas the calculation is for its best site. The 12 chances that H₂ or CH₄ reacts at a collision with a metal were 1.6 decades off, too high in 12, which passes (rev-vdW-DF2 was 1.0 decades off, too high in 10, and passes). The 43 full layers' densities were 27% off, which misses. On metals the outcome was right for 42 of 43 molecules that react on heating, and 18 of 27 that leave whole, which misses. Another 5 of its slowest cases hadn't ended. No rate was checked for a precursor of Mo, Ru or Hf, on a native oxide, or for any precursor on a layer. The hydroxylated Si₃N₄ slab isn't in its lowest form. The values here count from the slab as it was prepared, unless they say otherwise.", "definitions": "Energies are electronic ones, in eV, with no zero-point term. A binding energy, a top and a reaction energy count from the surface and the molecule apart, and are negative where they lie lower. A reaction's top is its highest saddle, or what stands in for one, and its products may lie higher still. Its barrier is that top above the whole molecule's bound state, as it's given. No barrier was searched between that state and the gas or a path's start, so the desorption barrier is taken as the binding's size. A reaction's values are those of the site where its path was followed, and its product may lie lower at another. A table of the fastest reaction's rates takes each method's own fastest at each temperature. A star marks what is bound to the surface, and ·H a molecule or ligand that has taken up a hydrogen.", "rates": {"about": "Rates are by transition-state theory, from each named method's energies on r²SCAN+rVV10's structures, with a value for each temperature. The spread is the range of the methods' logarithms. rev-vdW-DF2 and optB88-vdW are close kin, so their agreement shows little. Gases are ideal, with their translation, rigid rotation, symmetry number and spin. Calculated vibrations are r²SCAN+rVV10's harmonic ones, of the whole molecule and of the surface's light atoms that it engages. A small imaginary one counts as real, and any under 50 cm⁻¹ is raised to that. Every site is taken to cover 0.2 nm², to match the calculated one, to ignore its neighbours and to trap each molecule that strikes it while it's empty. Desorption follows from that by detailed balance. “At once” marks a constant over kT/h, about 10¹³ s⁻¹, where this theory fails and no spread is given. A reaction's rate is how fast an unreacted site is converted for good, if that were its only reaction. A product can fall back until its by-product leaves, or until a further step uses it up, which is assumed to take a second. Only the time that a site spends unreacted is counted, so a rate can exceed that step's. An H atom that splits off an arriving molecule on a metal is assumed not to return. The rate includes the wait for a molecule, so it can't exceed the collisions, and methods that all reach that limit may still differ on the barrier. Tunnelling, other conformers and a weakly bound molecule's free gliding are left out, so the spread isn't the whole error. These are single steps on an ideal face, and not rates of growth.", "celsius": [150, 250, 350], "pressures_Pa": {"precursor": 10, "co-reactant": 100}}, "surfaces": {"Ru(0001)": {"is": "bare Ru(0001)", "work_function_eV": {"r²SCAN+rVV10": 5.14}}, "hydroxylated Si₃N₄": {"is": "β-Si₃N₄(0001) with 6.0 OH and 6.0 NH per nm²", "note": "The crystal's own narrow channels run straight through the slab, to its held back. Its lowest empty level lies at its back.", "slab's_band_edges_from_the_vacuum_eV": {"r²SCAN+rVV10": {"highest_filled": -6.61, "lowest_empty": -1.92}, "HSE06-D3(BJ)": {"highest_filled": -7.25, "lowest_empty": -2.17}}}}, "precursor_on_the_clean_surfaces": {"Ru(0001)": {"cell": "1.57 nm², 100 atoms before the gas, 3×3 k-points and 540 eV", "doubts": ["Some of these results are doubtful; see the notes after them."], "whole_molecule": {"held_by": "3 bonds between its Ru and the face's Ru, 5 bonds between its O and the face's Ru and 4 bonds between its C and the face's Ru", "shortest_distances_Å": {"its Ru to the face's Ru": 2.56, "its O to the face's Ru": 2.08, "its C to the face's Ru": 2.2}, "its_most_stretched_bond": "Ru–O, by 118%", "bader_charge_of_the_bound_molecule_e": -1.38, "binding_energy_eV": {"r²SCAN+rVV10": -4.89, "rev-vdW-DF2": -4.02, "optB88-vdW": -3.92, "spread": "0.97 eV (20%)"}, "vibrations": "calculated", "desorption": {"log10_prefactor_per_second_at_250_C": 22.9, "log10_rate_constant_per_second": {"r²SCAN+rVV10": [-36.3, -24.9, -17.3], "rev-vdW-DF2": [-26.0, -16.6, -10.3], "optB88-vdW": [-24.7, -15.5, -9.4], "spread": [11.6, 9.4, 7.9]}}}, "fastest_reaction_by_r²SCAN+rVV10_at_250_C": {"equation": "Ru(acac)₃ → C₁₅H₂₀O₆Ru* + H*, by C–H scission", "doubts": ["Some of these results are doubtful; see the notes after them."], "sort": "scission of one of its C–H bonds", "lengths_at_its_top_Å": {"C–H, parting": 1.4}, "bader_charge_of_the_gas's_atoms_at_its_end_e": -1.54, "vibrations": "calculated", "log10_prefactor_per_second_at_250_C": 12.4, "notes_on_the_results": {"doubts": ["By r²SCAN+rVV10 at 250 °C its H could return within a second, so its rate holds only if that H is carried off.", "Its reaction energy is that of a lower form of the product, to which no way was calculated."]}}, "other_reactions": [{"equation": "Ru(acac)₃ → Ru(acac)₂* + acac*", "doubts": ["Some of these results are doubtful; see the notes after them."], "notes_on_the_results": {"doubts": ["At 250 °C its product mostly falls back.", "Its saddle is that of one stage of the reaction, and wasn't joined to the reactants and the product, so a higher one may lie on the way.", "On its path the molecule comes near its periodic image, so the values include that contact."]}}], "notes_on_the_results": {"doubts": ["The bound molecule comes within 2.9 Å of its periodic image, so its energy includes that contact.", "The bound molecule has a bond far longer than in the gas (Ru–O, by 118%), so it's only loosely called whole. Its binding, and the barriers that count from it, are those of a molecule that has already opened or partly come apart."]}}, "hydroxylated Si₃N₄": {"cell": "1.50 nm², 150 atoms before the gas, 1×1 k-points and 540 eV", "doubts": ["Some of these results are doubtful; see the notes after them."], "whole_molecule": {"held_by": "2 hydrogen bonds between its O and the face's H", "shortest_distances_Å": {"its O to the face's H": 1.7}, "bader_charge_of_the_bound_molecule_e": 0.06, "binding_energy_eV": {"r²SCAN+rVV10": -0.98, "rev-vdW-DF2": -0.79, "optB88-vdW": -1.17, "HSE06-D3(BJ)": -1.03, "spread": "0.38 eV (39%)"}, "vibrations": "calculated", "desorption": {"log10_prefactor_per_second_at_250_C": 19.9, "log10_rate_constant_per_second": {"r²SCAN+rVV10": [9.3, 11.3, 12.7], "rev-vdW-DF2": [11.6, "at once", "at once"], "optB88-vdW": [7.1, 9.6, 11.2], "HSE06-D3(BJ)": [8.7, 10.8, 12.3], "spread": [4.5, null, null]}}}, "fastest_reaction_by_r²SCAN+rVV10_at_250_C": {"equation": "O–H* + Ru(acac)₃ → O–Ru(acac)₂* + Hacac", "doubts": ["Some of these results are doubtful; see the notes after them."], "sort": "exchange of its acac with the face's O–H", "lengths_at_its_top_Å": {"O–H, parting": 0.99, "H–O, forming": 1.55, "Ru–O, forming": 2.6}, "reaction_energy_with_the_by_product_in_the_gas_eV": {"r²SCAN+rVV10": 0.54, "rev-vdW-DF2": 0.57, "optB88-vdW": 0.31, "HSE06-D3(BJ)": 0.36, "spread": "0.26 eV (48%)"}, "desorption_barrier_of_the_by_product_eV": {"r²SCAN+rVV10": 1.4, "rev-vdW-DF2": 1.18, "optB88-vdW": 1.43, "HSE06-D3(BJ)": 1.24, "spread": "0.25 eV (18%)"}, "vibrations": "calculated", "log10_prefactor_per_second_at_250_C": 11.9, "notes_on_the_results": {"doubts": ["One of its bonds parts where no saddle was located, so its saddle is that of another stage."]}}, "notes_on_the_results": {"doubts": ["The lowest pose, at -1.12 eV in r²SCAN+rVV10, has one of the molecule's own bonds open. It isn't taken as the bound molecule, as a reaction's path opens such a bond on its way. That can be easy, and a molecule that settles in that pose is held more firmly, and may face higher barriers, than is given.", "D3's coefficients for Ru switch near these structures, by a step of about 0.11 eV for each such atom, so HSE06-D3(BJ)'s values are less sure."]}}}, "co_reactant_on_the_clean_surface": {"Ru(0001)": {"cell": "1.01 nm², 64 atoms before the gas, 3×3 k-points and 510 eV", "doubts": ["Some of these results are doubtful; see the notes after them."], "whole_molecule": {"held_by": "2 bonds between its H and the face's Ru", "shortest_distances_Å": {"its H to the face's Ru": 1.7}, "its_most_stretched_bond": "H–H, by 28%", "bader_charge_of_the_bound_molecule_e": -0.07, "binding_energy_eV": {"r²SCAN+rVV10": -0.68, "rev-vdW-DF2": -0.51, "optB88-vdW": -0.43, "spread": "0.25 eV (37%)"}, "vibrations": "calculated", "desorption": {"log10_prefactor_per_second_at_250_C": 14.7, "log10_rate_constant_per_second": {"r²SCAN+rVV10": [7.1, 8.5, 9.5], "rev-vdW-DF2": [9.1, 10.2, 10.9], "optB88-vdW": [10.1, 11.0, 11.6], "spread": [3.0, 2.5, 2.1]}}}, "fastest_reaction_by_r²SCAN+rVV10_at_250_C": {"equation": "H₂ → H* + H*", "doubts": ["Some of these results are doubtful; see the notes after them."], "sort": "scission of its H–H bond", "lengths_at_its_top_Å": {"H–H, parting": 1.17}, "bader_charge_of_the_gas's_atoms_at_its_end_e": -0.56, "barrier_eV": {"r²SCAN+rVV10": 0.02, "rev-vdW-DF2": 0.03, "optB88-vdW": 0.04, "spread": "0.02 eV"}, "top_eV": {"r²SCAN+rVV10": -0.66, "rev-vdW-DF2": -0.48, "optB88-vdW": -0.38, "spread": "0.28 eV (42%)"}, "reaction_energy_eV": {"r²SCAN+rVV10": -1.38, "rev-vdW-DF2": -1.17, "optB88-vdW": -1.04, "spread": "0.34 eV (25%)"}, "vibrations": "calculated", "notes_on_the_results": {"doubts": ["By r²SCAN+rVV10 at 250 °C its H could return within a second, so its rate holds only if that H is carried off."]}}, "log10_rate_of_the_fastest_reaction_per_site_per_second": {"r²SCAN+rVV10": [6.3, 6.2, 6.2], "rev-vdW-DF2": [6.3, 6.2, 6.2], "optB88-vdW": [6.3, 6.2, 6.2], "spread": [0.0, 0.0, 0.0]}, "notes_on_the_results": {"doubts": ["The bound molecule has a bond far longer than in the gas (H–H, by 28%), so it's only loosely called whole."]}}}, "comparison": {"about": "These are calculated steps on ideal slabs, and no forecast of whether or where a film grows, even where the methods agree. A rule that we built on such steps called 22 of 50 published cases of selective deposition rightly (44%), where always saying “no selectivity” gets 25. What follows comes from the same states as the rates above. The precursor's uptake is how often an empty site gains it for at least a second. Where the bound molecule stays that long, every collision is assumed to count, less any that a calculated saddle before that state turns back. Otherwise it's the collisions times the chance of its likeliest reaction that leaves its central atom there. It has a range where a product can fall back or carry that atom off, or where the whole molecule, if it ignored its neighbours, would fill most sites but leaves within a second, as the further step that uses that state up takes a second or no time. Where r²SCAN+rVV10 has a by-product leave within that second, its calculated exit is the further step, and gives no range.", "log10_of_the_precursor's_uptake_on_Ru(0001)_over_that_on_hydroxylated Si₃N₄": {"r²SCAN+rVV10": [9.7, 9.4, 9.1], "rev-vdW-DF2": [12.8, 11.9, 11.2], "optB88-vdW": [7.0, 7.2, 7.3], "spread": [5.8, 4.7, 3.9]}, "at_250_C": "By r²SCAN+rVV10, on Ru(0001) the precursor binds by 4.9 eV and stays, and is assumed to be taken up at every collision, which is an upper limit, as any barrier on its way in is left out. On Ru(0001) its bound state already has a bond far longer than in the gas, and so is partly reacted. On hydroxylated Si₃N₄ the precursor is taken up by reacting (O–H* + Ru(acac)₃ → O–Ru(acac)₂* + Hacac), at about 10^-5 s⁻¹. On hydroxylated Si₃N₄ part of that reaction's way has no calculated top, so the rate may be too high. Its calculated uptake is at least tenfold faster on Ru(0001) by all 3 methods."}}